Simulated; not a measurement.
{"formula": "C16H24Cl4CuN2", "space_group": "C2", "property": "Bader charges", "method": {"name": "r²SCAN+rVV10, with Bader's analysis of the density", "program": "our DFT code", "known_error": "In our tests on over 100 crystals, our DFT code's and VASP's mean charges of an element differed by 0.01 e in the median, and by about 0.3 e at most, in perchlorates, where our DFT code's match a calculation with all the electrons."}, "notes": ["Sites are numbered by element in the order of the structure's list, and are given only where an element's atoms differ by 0.05 e or more.", "A Bader charge is not an oxidation state: in a salt it's usually smaller, and in an alloy it also counts how the atoms share the space.", "Our own script averages the atoms' charges, and gives any maximum of the density on a bond between two like atoms of a non-metal or metalloid to those atoms.", "The remaining notes are on the crystal's structure and ground state.", "r²SCAN binds monovalent Cu in halides too weakly against divalent Cu and the metal, by 0.3 to 0.5 eV for each Cu atom in our tests against measurement. So it makes the real CuCl, CuBr and CuI unstable, and halides with less Cu too stable.", "Without a U, the gap in r²SCAN+rVV10 of a compound with moments on an open d shell can be several times too narrow.", "r²SCAN+rVV10 can choose the wrong magnetic order, or give one to a crystal that really has none."], "caution": "The crystal's structure or ground state is in some doubt; see the notes after the results.", "values": {"mean_charges_e": {"N": -1.12, "H": 0.16, "Cu": 0.96, "C": 0.0, "Cl": -0.64}, "charges_of_unlike_sites_e": {"H1": 0.05, "H2": 0.07, "H3": 0.04, "H4": 0.04, "H5": 0.49, "H6": 0.07, "H7": 0.48, "H8": 0.06, "H9": 0.02, "H10": 0.06, "H11": 0.03, "H12": 0.48, "C1": -0.04, "C2": -0.05, "C3": 0.32, "C4": -0.04, "C5": -0.05, "C6": -0.03, "C7": -0.03, "C8": -0.05}, "mean_basin_volumes_Å3": {"N": 12.4, "H": 5.7, "Cu": 14.1, "C": 10.8, "Cl": 32.5}}, "structure": {"cell": {"a": 10.096, "b": 7.135, "c": 13.676, "beta": 95.25}, "sites": [["N", "4c", 0.1578, 0.0113, 0.1363], ["H", "4c", -0.0056, 0.8247, 0.3449], ["H", "4c", 0.0207, 0.0655, 0.2366], ["H", "4c", 0.0189, 0.2391, 0.5946], ["H", "4c", 0.0861, 0.5813, 0.4615], ["H", "4c", 0.1143, 0.8833, 0.118], ["H", "4c", 0.1089, 0.4796, 0.7119], ["H", "4c", 0.12, 0.1062, 0.0842], ["H", "4c", 0.1279, 0.3659, 0.2118], ["H", "4c", 0.1699, 0.3002, 0.3355], ["H", "4c", 0.1714, 0.0381, 0.508], ["H", "4c", 0.2128, 0.7724, 0.7516], ["H", "4c", 0.2582, 1.0012, 0.1299], ["Cu", "2a", 0, 0.4488, 0], ["C", "4c", 0.1013, 0.8063, 0.3586], ["C", "4c", 0.1257, 0.2581, 0.6075], ["C", "4c", 0.129, 0.0664, 0.2381], ["C", "4c", 0.1525, 0.6701, 0.4242], ["C", "4c", 0.1765, 0.3946, 0.6731], ["C", "4c", 0.1817, 0.2632, 0.2595], ["C", "4c", 0.1861, 0.9198, 0.3095], ["C", "4c", 0.2108, 0.1456, 0.5586], ["Cl", "4c", 0.0323, 0.6602, 0.8828], ["Cl", "4c", 0.1233, 0.2285, 0.9313]], "relaxed_in": "r²SCAN+rVV10", "starting_structure": "a measured one from the Crystallography Open Database"}, "ground_state": {"method": "r²SCAN+rVV10", "program": "our DFT code", "energy_above_hull_meV_per_atom": 104, "magnetic_order": "ferromagnetic", "kind_of_order_is_decided_in_this_method": false}, "notes_on_the_results": {"notes": ["The basins leave out 2% of the cell, where the density is under 0.001 electrons per bohr³.", "The remaining notes are on the crystal's structure and ground state.", "Its volume ends 7% smaller than in the measured structure from which it began. The calculation leaves out thermal and zero-point expansion.", "The magnetic order is undecided, since the lowest states are too close to rank with confidence.", "The gap depends on the order: in r²SCAN+rVV10 and on the same k-points, another state, with opposed spins and no net moment, has a gap that is 0.06 eV wider."]}, "run_times": {"this_property": ["Our DFT code, r²SCAN+rVV10 single point with Bader charges (47 atoms, 108 k-points, spin-polarised): 88 s on 16 vCPUs (AMD EPYC)."]}}